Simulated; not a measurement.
{"formula": "Ag2ScAlSe4", "space_group": "Pmn2_1", "property": "band gap", "method": {"name": "HSE06, without phonons or spin–orbit coupling, but for the values that name the coupling", "program": "dft", "known_error": "In our tests on 80 compounds of Cu or Ag, HSE06 missed the measured gap by 0.35 eV on average, and was usually too narrow."}, "notes": ["Coordinates of k are in the reciprocal axes of the conventional cell."], "values": {"band_gap_eV": 2.66, "gap_type": "indirect", "valence_top_at": "zone-boundary point k = (0, 0.5, 0)", "conduction_bottom_at": "Γ", "least_direct_gap_eV": 2.7, "least_direct_gap_at": "zone-boundary point k = (0, 0.5, 0)", "band_gap_with_spin_orbit_eV": 2.65}, "structure": {"cell": {"a": 8.208, "b": 7.263, "c": 6.866}, "sites": [["Ag", "4b", 0.2415, 0.1945, 0], ["Sc", "2a", 0, 0.3391, 0.4634], ["Al", "2a", 0, 0.6769, 0.9739], ["Se", "2a", 0, 0.3761, 0.836], ["Se", "2a", 0, 0.6629, 0.3215], ["Se", "4b", 0.2382, 0.8423, 0.876]], "relaxed_in": "r²SCAN+rVV10", "starting_structure": "a calculated one from the Alexandria database"}, "ground_state": {"method": "r²SCAN+rVV10", "program": "dft", "energy_above_hull_meV_per_atom": 101, "band_gap_eV": 1.99, "magnetic_order": "none"}, "notes_on_the_results": {"notes": ["The gap with spin–orbit coupling is HSE06's, less the 0.01 eV that the coupling takes from the gap in r²SCAN on this structure."]}, "run_times": {"this_property": ["HSE06 single point with band energies (16 atoms, 36 k-points, bands at 7 k-points): 54 s on 16 vCPUs (AMD EPYC).", "r²SCAN single point, 2 runs (16 atoms): 27 s (36 k-points) and 31 s (96 k-points) on 4 vCPUs (AMD EPYC).", "r²SCAN single point with band energies (16 atoms, 36 k-points, bands at 72 k-points): 24 s on 16 vCPUs (AMD EPYC).", "r²SCAN single point with band energies (16 atoms, 36 k-points, bands at 24 k-points): 53 s on 4 vCPUs (AMD EPYC).", "r²SCAN+SOC single point with band energies (16 atoms, 36 k-points, with a search for the band edges over many further k-points): 2.2 min on 16 vCPUs (AMD EPYC).", "Together these used 64 vCPU-minutes.", "Of these, the runs added for a study of the band edges with spin–orbit coupling (methods run: r²SCAN, r²SCAN+SOC) used 50 vCPU-minutes.", "A calculation may also rest on runs that weren't added for it."]}}